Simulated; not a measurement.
{"formula": "Nb5Ga3", "space_group": "I4/mcm", "property": "relaxed structure and ground state", "method": {"name": "OFR2", "program": "VASP 6.6.1", "in_general": "The crystal is relaxed with density functional theory in VASP, a plane-wave PAW code, using OFR2, a meta-GGA functional that takes the density's Laplacian in place of the orbitals' kinetic energy, with spin. DFT starts from a learned potential's guess (PET-MAD or PET-OMat) where that lies near the starting structure, and from the starting structure too where the guess goes far. A few collinear magnetic orders are tried wherever a moment survives, and the relaxation keeps the starting symmetry unless such an order lowers it. All this is at 0 K, for perfectly ordered crystals, without zero-point energy, spin–orbit coupling, a Hubbard U or long-range dispersion forces. VASP gives the energies, forces and stresses, and our own optimiser moves the atoms and the cell, with the stress corrected for the finite cutoff. In our tests 14 of 17 magnets with up to four atoms gave a result, for 4 to 38 core-hours each, and most larger ones hadn't after three hours on 16 CPUs. Its stress missed its energy's slope by enough to move the volumes of elemental H, Mn and Fe by 4 to 5%, and its forces on Zr were noisy by up to 0.08 eV/Å. Two elements that it doesn't take here converged in it to energies that seem too low by over 0.1 eV per atom, and a compound could do the same.", "caveats": ["In our tests this functional took one or more elements, which it isn't run on, to energies that seem too low by over 0.1 eV per atom. A compound could do the same."]}, "values": {"volume_Å3_per_atom": 16.6, "density_g_per_cm3": 8.42, "formation_energy_eV_per_atom": -0.381, "band_gap_eV": 0.0, "magnetic_order": "none"}, "structure": {"cell": {"a": 10.264, "c": 5.042}, "sites": [["Nb", "4b", 0, 0.5, 0.25], ["Nb", "16k", 0.0763, 0.2211, 0], ["Ga", "4a", 0, 0, 0.25], ["Ga", "8h", 0.1652, 0.6652, 0]], "relaxed_in": "OFR2", "starting_structure": "a calculated one from the Alexandria database", "before_relaxation": {"space_group": "I4/mcm", "cell": {"a": 10.311, "c": 5.068}, "sites": [["Nb", "4b", 0, 0.5, 0.25], ["Nb", "16k", 0.0754, 0.2207, 0], ["Ga", "4a", 0, 0, 0.25], ["Ga", "8h", 0.1652, 0.6652, 0]]}}, "notes_on_the_results": {"notes": ["Relaxed Nb₅Ga₃: space group I4/mcm, 16 atoms in the primitive cell, 16.60 Å³ per atom, 8.42 g/cm³", "Neighbours: Nb1 has 10 Nb (2 at 2.52 and 8 at 3.22 Å) and 4 Ga at 2.71 Å. Nb2 has 6 Ga (3 at 2.71, 1 at 2.74 and 2 at 2.92 Å) and 9 Nb at 2.94 to 3.39 Å. Ga1 has 2 Ga at 2.52 Å and 8 Nb at 2.71 Å. Ga2 has 10 Nb (4 at 2.71, 2 at 2.74 and 4 at 2.92 Å).", "Formation energy: −0.381 eV per atom, from bcc Nb (space group Im-3m) and α-Ga (space group Cmce).", "Magnetism: no moments. No lower state came from starting with parallel spins.", "Band gap (OFR2): none, so it is a metal. The density of states at the Fermi level, averaged over about 0.1 eV, is 0.56 per eV per atom."]}, "run_times": {"this_calculation": ["The learned potential PET-MAD, first guess at the structure, which DFT may not use (16 atoms): 9 s on 4 vCPUs (Intel Xeon).", "VASP, OFR2 single point, 2 runs (16 atoms, light settings): 19 min (81 k-points) and 55 min (24 k-points, spin-polarised) on 4 vCPUs (AMD EPYC).", "VASP, OFR2 single point, 2 runs (16 atoms): 12 min (160 k-points) and 18 min (81 k-points, spin-polarised, light settings) on 16 vCPUs (AMD EPYC).", "The learned potential PET-OMat, finite-difference Hessian to precondition DFT's relaxation (16 atoms): 9 s on 4 vCPUs (Intel Xeon).", "VASP, OFR2 relaxation (16 atoms, 81 k-points, 4 steps): 10 min on 16 vCPUs (AMD EPYC).", "VASP, OFR2 single point with band energies (16 atoms, 160 k-points, bands at 67 k-points): 12 min on 16 vCPUs (AMD EPYC).", "Together these used 19 vCPU-hours."]}}